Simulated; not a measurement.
{"step": "RhH(PF3)4* + H* → Rh(PF3)4* + H2*", "face": "MnP-type RhSi(011)", "about": "Part of a network of reactions for the thermal atomic layer deposition of RhSi on itself. The slab was cut from the crystal at rev-vdW-DF2's lattice (a = 5.570, b = 3.107, c = 6.393 Å), and is 7.0 Å thick, with its lowest 50% of atoms held and Si outermost. In rev-vdW-DF2 it had the lowest surface energy of 38 endings of 9 low-index faces that aren't polar, each in its smallest cell, at chemical potentials midway between those of the film's equilibria with its two neighbouring solids. In rev-vdW-DF2's tests of this slab with Cl, CO and an adatom, a finer k-mesh than the energies' moved an energy of adsorption by up to 0.02 eV (1.2%), and more held layers by 0.05 eV (3.8%), where the percentages are of those energies' mean size. The film is taken to be this form of the crystal, though it may grow in another, or be amorphous.", "method": "Plane-wave PAW DFT in our DFT code. rev-vdW-DF2 made the structures and vibrations, from starts that learned potentials proposed, and r²SCAN+rVV10, optB88-vdW and RPBE are single points on those structures. optB88-vdW is close kin to rev-vdW-DF2, so their agreement shows little, and RPBE has no dispersion, so it binds large fragments too weakly. A star marks what is adsorbed. Each fragment is alone in its cell on a clean face, where a film that grows is crowded and rough. Energies are electronic, with no zero-point energy unless they say so. The slab is Rh48Si48, with its lowest 48 atoms held, in a cell of 1.58 nm² by 27.5 Å, with a dipole correction. Its k-mesh is 2×2 shifted for structures and 2×2 shifted for energies, which are extrapolated from a Gaussian smearing of 0.2 eV. Each energy had a search for lower electronic states. rev-vdW-DF2's also tested for a magnet, and the other methods have spin only where it found one. Wavenumbers are with the slab held still, so by the reduced mass the stretch of a bond to one of its atoms is too low, by up to about half where that atom is much the lighter. Reactants and products are each at their lowest found, and apart, from runs that aren't among those timed here. For a metal complex that any cycle doses, a whole silane, H2, O2, O3 and N2O, that is only among the forms in which it lands from the gas. Atoms count as bonded within 1.22 times the sum of their covalent radii plus 0.1 Å, and hollows of different stacking aren't told apart.", "search": "The learned potential PET-MAD began 18 scans and 40 guesses with the bonds half made, and refined the lowest, which it also tried at 24 other places. Another learned potential climbed from 32 copies of the lowest tops. DFT tried 3 of the lowest paths, and a lower one may exist. Moves between sites and conformers are taken to be faster than the step. One calculator jumped between all these structures, which is the likely cause of any warning on its trajectory's energy.", "known_errors": ["Against 15 barriers of small molecules on Ru, Rh, Ir and NiAl, derived from measurements (three are those of functionals that match molecular beams, one of them RPBE), the mean absolute error was 0.41 eV (46% of the mean size) in rev-vdW-DF2, 0.50 (55%) in r²SCAN+rVV10, 0.35 (39%) in optB88-vdW and 0.16 (18%) in RPBE. On average rev-vdW-DF2 put the 7 from the gas 0.56 eV (77%) too low, the 5 splittings on the surface 0.29 eV (31%) too low and the 3 recombinations 0.28 eV (22%) too high. In rev-vdW-DF2, 29 differences between them of over 0.2 eV (0.87 on average) were 58% off, and 86% had the right sign. So rev-vdW-DF2 missed our pass mark (0.2 eV and 25%, with differences under 50% off and 85% right in sign). RPBE met it. Trends between faces are barely tested. No measured case had a halogen, a precursor or a large ligand, or was on Mo or a silicide.", "In all 26 whole reactions that were checked against tabulated enthalpies (of metal halides, carbonyls and RuO₄), all four methods put the way from the gaseous precursor to the film too far uphill, by a mean 1.6 to 1.9 eV a molecule (47% to 57% of the mean size). Their spread doesn't show this error, and how it's shared among the steps is unknown.", "A random 162 steps were searched again on PET-MAD alone, about three times as hard and from another seed. In rev-vdW-DF2 its top was over 0.1 eV lower (about 14% of a typical barrier) in 24, and that much higher in 11. Only 10 of the lower ones were converged saddles that lead to the products, and those were at most 0.5 eV lower.", "As a test of the program alone, VASP made r²SCAN+rVV10 single points on the same structures for 1099 steps of smaller fragments without spin. Its barriers differed from our DFT code's by a mean 0.004 eV (0.6% of their mean size), and by at most 0.03."], "outcome": "The top is a saddle that was converged on DFT's forces, with a negative curvature along its mode. DFT relaxations from its two sides gave the structures before and after it. Those could stop at 0.05 eV/Å, so either may be a shelf and no true minimum.", "top_above_the_reactants_eV": {"rev-vdW-DF2": 0.53, "r²SCAN+rVV10": 0.45, "optB88-vdW": 0.56, "RPBE": 1.11, "range": "0.66 eV, 100% of their mean size (0.11 eV without RPBE)"}, "reaction_energy_eV": {"rev-vdW-DF2": -0.4, "r²SCAN+rVV10": -0.47, "optB88-vdW": -0.32, "RPBE": 0.8, "range": "1.27 eV, 255% of their mean size (0.15 eV without RPBE)", "signs": "differ, but only by RPBE's"}, "rates": {"about": "By transition-state theory, at kT/h over the highest in free energy of the top and the two sides, with no tunnelling, diffusion or count of equivalent paths. Where two fragments meet, a constant is per site, and is to be multiplied by both coverages. The adsorbate's atoms vibrate harmonically on a rigid slab, with imaginary modes and those under 50 cm⁻¹ raised to that, which understates the entropy of what is loosely bound.", "°C": [200, 300, 400], "forward": {"rev-vdW-DF2_zero_point_change_to_the_top_eV": -0.05, "rev-vdW-DF2_prefactor_over_the_top_at_300_°C_per_s": "7.7e+11", "log10_rate_constant_per_s": {"rev-vdW-DF2": [6.8, 7.7, 8.3], "r²SCAN+rVV10": [7.6, 8.4, 8.9], "optB88-vdW": [6.5, 7.4, 8.1], "RPBE": [0.7, 2.6, 4.0], "range": [6.9, 5.8, 4.9], "range_without_RPBE": [1.1, 1.0, 0.8]}}, "backward": {"rev-vdW-DF2_zero_point_change_to_the_top_eV": 0.03, "rev-vdW-DF2_prefactor_over_the_top_at_300_°C_per_s": "1.4e+11", "log10_rate_constant_per_s": {"rev-vdW-DF2": [1.1, 2.7, 3.8], "r²SCAN+rVV10": [1.3, 2.9, 4.0], "optB88-vdW": [1.7, 3.2, 4.2], "RPBE": [7.9, 8.3, 8.6], "range": [6.8, 5.6, 4.8], "range_without_RPBE": [0.6, 0.5, 0.4]}}}, "in_rev-vdW-DF2": {"apart": {"RhH(PF3)4*": "no bond to the slab", "H*": "H to 1 Si", "Rh(PF3)4*": "Rh to 2 Rh and 2 Si; P to 2 Rh", "H2*": "no bond to the slab"}, "along_the_path": {"before": {"eV_against_the_top_on_the_structures_mesh": -0.41, "parting_Rh1–H18_Å": 1.61, "forming_H18–H19_Å": 3.82, "bonded": "H to 1 Si"}, "top": {"eV_against_the_top_on_the_structures_mesh": 0.0, "parting_Rh1–H18_Å": 1.93, "forming_H18–H19_Å": 0.98, "bonded": "Rh to 1 Si; H to 1 Si"}, "after": {"eV_against_the_top_on_the_structures_mesh": -0.61, "parting_Rh1–H18_Å": 5.17, "forming_H18–H19_Å": 0.75, "bonded": "Rh to 1 Si"}}, "at_the_top": {"bonds_to_the_slab_Å": {"Rh1–Si(s)": [2.81], "H19–Si(s)": [1.73]}, "own_bonds_Å": {"Rh1–P3": 2.27, "F2–P3": 1.58, "P3–F4": 1.58, "P3–F5": 1.58, "Rh1–P7": 2.24, "F6–P7": 1.57, "P7–F8": 1.58, "P7–F9": 1.57, "Rh1–P11": 2.29, "F10–P11": 1.58, "P11–F12": 1.58, "P11–F13": 1.58, "Rh1–P15": 2.25, "F14–P15": 1.57, "P15–F16": 1.58, "P15–F17": 1.57, "Rh1–H18": 1.93}, "bader_charge_e": -0.35, "bader_charges_e": {"Rh1": -0.21, "F2": -0.8, "P3": 2.41, "F4": -0.8, "F5": -0.79, "F6": -0.81, "P7": 2.44, "F8": -0.79, "F9": -0.82, "F10": -0.79, "P11": 2.44, "F12": -0.79, "F13": -0.79, "F14": -0.81, "P15": 2.43, "F16": -0.79, "F17": -0.81}, "work_function_eV": {"clean": 4.84, "with_it": 4.6}, "largest_move_of_a_slab_atom_Å": 0.31, "wavenumbers_cm-1": "112i 16 19 26 30 39 41 47 53 56 59 63 70 88 106 117 146 153 164 183 186 188 195 197 203 245 265 320 329 333 339 342 345 357 370 403 464 470 471 502 509 790 790 795 811 814 821 827 834 845 851 857 858 881 934 1167 1253", "structure_Å": "Rh1 0.00 0.00 3.08; F2 -2.05 -2.65 3.25; P3 -0.58 -2.16 3.52; F4 0.21 -3.35 2.87; F5 -0.47 -2.63 5.03; F6 3.21 0.69 2.36; P7 2.20 -0.40 2.84; F8 2.90 -0.72 4.22; F9 2.72 -1.67 2.08; F10 -0.29 0.37 6.43; P11 0.26 1.04 5.11; F12 -0.40 2.46 5.27; F13 1.70 1.41 5.62; F14 -3.25 0.00 2.25; P15 -2.08 0.84 2.87; F16 -2.77 1.11 4.27; F17 -2.37 2.24 2.23; H18 0.52 1.72 2.36; H19 0.79 2.50 1.84; Si(s) -0.15 -0.42 0.30; Si(s) 1.11 2.83 0.17"}}, "notes": ["RhH(PF3)4* is taken as it lands from the gas, with no full bond from its Rh to the slab. A form with one may be much lower, and may be the one in which it lands on another face."], "run_times": ["a search for a fragment's poses with the learned potential PET-MAD (114 atoms): 1,411 s on 16 vCPUs (AMD EPYC).", "a search for a step's saddles with the learned potential PET-MAD (115 atoms): 2,576 s on 16 vCPUs (Intel Xeon).", "rev-vdW-DF2 search for a saddle and its ends in our DFT code, with the learned potential PET-MAD choosing the steps, 2 runs (115 atoms): 1,410 to 2,178 s each on 16 vCPUs (AMD EPYC, Intel Xeon).", "rev-vdW-DF2 relaxation of a slab in our DFT code (96 atoms): 34 s on 16 vCPUs (AMD EPYC).", "rev-vdW-DF2 single point on a slab in our DFT code, with a search for lower electronic states, 3 runs (96 to 115 atoms): 38 to 483 s each on 16 vCPUs (AMD EPYC).", "r²SCAN+rVV10 single point on a slab in our DFT code, with a search for lower electronic states, 2 runs (96 to 115 atoms): 191 to 337 s each on 16 vCPUs (AMD EPYC, Intel Xeon).", "optB88-vdW single point on a slab in our DFT code, with a search for lower electronic states, 2 runs (96 to 115 atoms): 39 to 56 s each on 16 vCPUs (AMD EPYC).", "RPBE single point on a slab in our DFT code, with a search for lower electronic states, 2 runs (96 to 115 atoms): 37 to 74 s each on 16 vCPUs (AMD EPYC).", "searches for saddles and their ends with a learned potential, and not DFT (115 atoms): 23 s on one shared H100.", "rev-vdW-DF2 force constants of an adsorbate by finite differences in our DFT code, 4 runs (115 atoms): 1,496 to 1,921 s each on 16 vCPUs (Intel Xeon)."]}